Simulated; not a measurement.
{"material": "VPt on c-BN(110)", "family": "contacts to nitride semiconductors", "design": {"semiconductor": "c-BN", "face": "(110)", "contact": "VPt"}, "name": "VPt on c-BN(110)", "semiconductor": "c-BN", "semiconductor_face": "(110)", "contact": "VPt", "contact_structure": "relaxed from COD 1538690", "contact_space_group": "P4/mmm", "spin": "none, so any magnetic order is left out", "terminating_element": null, "segregated_element": null, "method": "Periodic cells of alternating semiconductor and contact, each with two interfaces and its own orientation of the contact, which takes the strain. The learned potential PET-MAD chose each cell's endings and arrangement. Our DFT code then relaxed all but the semiconductor's middle in r²SCAN (PAW, 480 eV). A barrier joins r²SCAN's Fermi level to the bulk's HSE06 band edges through the electrostatic potential in that middle, with spin–orbit coupling in the valence edge. It and the interface energy are means of the cell's two interfaces. The interface energy is against the bulk semiconductor and the strained contact, whose strain energy is the learned potential's, at the chemical potentials given, which are in the middle of any range that is left free, and against the pure element for any added atoms. That with no reservoir has each cell at the potentials that favour it least, of those that the two crystals allow. A relaxation has settled once its forces are under 0.12 eV/Å and the next step promises under 0.03 eV, or once they are under 0.35 eV/Å and two steps have gained under 0.03 eV.", "check_against_measurements": {"summary": "This method failed its comparison with measurements on such contacts. Against published electron barriers of 13 contacts on GaN and AlN, it was 1.16 eV off (root mean square), though studies of n-type and p-type layers differ by more than that among themselves. Within one study, the difference between two contacts was 1.00 eV off, which is worse than the 0.42 eV of predicting none. AlGaN₂, BN, most compounds and interface energies are unchecked. That comparison came before the search was made to favour stoichiometric faces, and a rerun of most of its cases was still worse than predicting none. The calculated gaps of GaN and AlN are 3.15 and 5.61 eV, against a measured 3.43 (Liu et al., MRS Proceedings) and 6.02 (Physical Review B 82, 075208, 2010). So these values are this method's, and aren't known to be a real contact's.", "properties": {}}, "notes": ["every interface is clean and at 0 K; the search lets the outer 3 to 4 Å of each crystal mix, which for a reactive metal can take up most or all of the contact, as that may be only 11 Å thick", "the search is short and can miss the lowest arrangement, and the barriers have no image lowering or band bending", "the k-mesh is shifted to leave out the zone's centre, so states at a band's very edge aren't sampled; a negative barrier means that the Fermi level lies in the band, and its size is rough", "VASP supplied the band edges' small steps from the k-mesh to the true extrema, and the spin–orbit shift", "in choosing the cells, any more or less N than a stoichiometric face has was priced at whichever end of the semiconductor's range of chemical potentials favours it least"], "electron_barrier_eV": 3.16, "hole_barrier_eV": 2.62, "hse06_band_gap_eV": 5.78, "interface_energy_J_per_m2": 3.71, "interface_energy_with_no_reservoir_J_per_m2": 4.15, "values_are": "means over the cells", "cells_without_a_result": 0, "barrier_standard_error_eV": 0.14, "barrier_standard_error_is": "from the 0.27 eV by which such a contact's cells usually scatter", "chemical_potentials_against_the_elements_eV": {"B": -1.32, "N": -1.32, "V": -0.62, "Pt": -0.62}, "cells": [{"contact_face": "(001)", "contact_strains_percent": [0.9, -4.8], "area_angstrom2": 55.4, "formula": "B96N96Pt24V32", "electron_barrier_eV": 3.01, "hole_barrier_eV": 2.78, "interface_energy_J_per_m2": 3.34, "rough_electron_barriers_at_the_semiconductors_upper_and_lower_faces_from_the_field_in_its_middle_eV": [2.94, 3.07], "k_mesh": [6, 4, 1], "largest_force_eV_per_angstrom": 0.133, "relaxation_settled": true, "thickest_mixed_layer_angstrom": 0.0, "contact_atoms": 56, "contact_atoms_over_3.6_angstrom_from_the_semiconductors": 40, "structure_from_the_learned_potential": {"lattice_angstrom": [[5.11, 0.0, 0.0], [0.0, 10.84, 0.0], [1.268, 2.088, 34.598]], "species": ["Pt", "Pt", "Pt", "Pt", "Pt", "Pt", "Pt", "Pt", "V", "V", "V", "V", "V", "V", "V", "V", "N", "N", "N", "N", "B", "B", "B", "N", "N", "B", "B", "B", "N", "B", "B", "N", "N", "N", "B", "B", "N", "N", "B", "B", "N", "N", "N", "N", "N", "N", "B", "B", "B", "B", "B", "B", "B", "B", "B", "B", "B", "B", "N", "N", "N", "N", "N", "N", "B", "N", "B", "B", "B", "N", "N", "B", "N", "B", "N", "N", "N", "N", "N", "N", "N", "N", "B", "B", "B", "B", "B", "B", "N", "N", "N", "N", "N", "N", "B", "B", "B", "B", "B", "B", "N", "N", "N", "N", "N", "N", "B", "B", "B", "B", "B", "B", "N", "N", "N", "N", "N", "N", "B", "B", "B", "B", "B", "B", "N", "N", "N", "N", "N", "N", "B", "B", "B", "B", "B", "B", "N", "N", "N", "N", "N", "N", "B", "B", "B", "B", "B", "B", "B", "N", "N", "N", "B", "B", "N", "N", "N", "B", "B", "B", "N", "N", "B", "N", "N", "B", "N", "B", "N", "B", "B", "B", "B", "B", "B", "N", "B", "N", "N", "B", "N", "B", "N", "N", "N", "N", "B", "B", "B", "B", "N", "N", "B", "B", "N", "N", "N", "N", "B", "B", "B", "B", "B", "B", "N", "N", "N", "N", "V", "V", "V", "V", "V", "V", "V", "V", "Pt", "Pt", "Pt", "Pt", "Pt", "Pt", "Pt", "Pt", "V", "V", "V", "V", "V", "V", "V", "V", "Pt", "Pt", "Pt", "Pt", "Pt", "Pt", "Pt", "Pt", "V", "V", "V", "V", "V", "V", "V", "V"], "cartesian_positions_angstrom": [[1.286, 8.258, -13.481], [3.841, 8.258, -13.481], [1.283, 2.884, -13.361], [3.838, 2.884, -13.361], [3.841, 5.577, -13.323], [1.286, 5.577, -13.323], [1.282, 0.143, -13.198], [3.837, 0.143, -13.198], [2.558, 9.405, -11.437], [5.113, 9.405, -11.437], [5.114, 1.666, -11.374], [2.559, 1.664, -11.374], [5.114, 4.19, -11.274], [2.559, 4.189, -11.274], [3.829, 7.001, -11.186], [1.275, 7.001, -11.186], [2.557, 2.734, -9.579], [5.111, 2.732, -9.579], [2.554, 6.279, -9.579], [5.11, 6.282, -9.58], [3.834, 5.382, -9.543], [1.277, 5.381, -9.543], [1.28, 1.886, -9.515], [2.555, 9.893, -9.53], [5.11, 9.892, -9.529], [3.834, 1.885, -9.515], [1.278, 9.061, -9.497], [3.833, 9.06, -9.496], [1.282, 0.9, -8.309], [2.56, 0.012, -8.317], [5.117, 0.01, -8.314], [3.839, 0.899, -8.309], [3.83, 8.078, -8.294], [1.274, 8.088, -8.289], [2.556, 3.613, -8.281], [5.111, 7.2, -8.277], [3.832, 4.498, -8.271], [1.276, 4.495, -8.273], [2.55, 7.202, -8.278], [5.108, 3.612, -8.283], [2.564, 9.933, -7.03], [5.114, 9.93, -7.027], [5.12, 2.705, -7.019], [2.562, 2.705, -7.018], [2.558, 6.313, -7.007], [0.003, 6.313, -7.005], [3.841, 1.803, -7.006], [1.287, 1.802, -7.007], [3.839, 9.024, -7.008], [1.281, 5.417, -6.991], [1.285, 9.033, -7.004], [3.836, 5.417, -6.988], [2.564, -0.008, -5.741], [0.004, -0.004, -5.743], [5.114, 3.607, -5.731], [2.555, 7.225, -5.731], [2.56, 3.605, -5.729], [5.112, 7.227, -5.73], [1.285, 0.891, -5.75], [1.281, 4.506, -5.738], [3.837, 0.896, -5.745], [3.832, 8.126, -5.74], [1.278, 8.129, -5.742], [3.836, 4.505, -5.736], [1.28, 1.793, -4.467], [0.005, 2.698, -4.468], [1.276, 9.031, -4.462], [3.833, 9.031, -4.463], [1.28, 5.413, -4.462], [2.554, 2.696, -4.466], [5.109, 9.931, -4.471], [3.836, 1.8, -4.465], [2.553, 9.928, -4.469], [3.834, 5.414, -4.462], [5.111, 6.314, -4.466], [2.555, 6.315, -4.466], [3.832, 4.517, -3.194], [3.832, 8.13, -3.194], [3.832, 0.903, -3.194], [1.278, 4.517, -3.194], [1.278, 8.13, -3.194], [1.278, 0.903, -3.194], [0.0, 7.227, -3.194], [0.0, 0.0, -3.194], [0.0, 3.613, -3.194], [2.555, 7.227, -3.194], [2.555, 0.0, -3.194], [2.555, 3.613, -3.194], [0.0, 6.323, -1.916], [0.0, 9.936, -1.916], [0.0, 2.71, -1.916], [2.555, 6.323, -1.916], [2.555, 9.936, -1.916], [2.555, 2.71, -1.916], [1.278, 9.033, -1.916], [1.278, 1.807, -1.916], [1.278, 5.42, -1.916], [3.832, 9.033, -1.916], [3.832, 1.807, -1.916], [3.832, 5.42, -1.916], [1.278, 8.13, -0.639], [1.278, 0.903, -0.639], [1.278, 4.517, -0.639], [3.832, 8.13, -0.639], [3.832, 0.903, -0.639], [3.832, 4.517, -0.639], [2.555, 0.0, -0.639], [2.555, 3.613, -0.639], [2.555, 7.227, -0.639], [5.11, 0.0, -0.639], [5.11, 3.613, -0.639], [5.11, 7.227, -0.639], [2.555, 9.936, 0.639], [2.555, 2.71, 0.639], [2.555, 6.323, 0.639], [0.0, 9.936, 0.639], [0.0, 2.71, 0.639], [0.0, 6.323, 0.639], [3.832, 1.807, 0.639], [3.832, 5.42, 0.639], [3.832, 9.033, 0.639], [1.278, 1.807, 0.639], [1.278, 5.42, 0.639], [1.278, 9.033, 0.639], [3.832, 0.903, 1.916], [3.832, 4.517, 1.916], [3.832, 8.13, 1.916], [1.278, 0.903, 1.916], [1.278, 4.517, 1.916], [1.278, 8.13, 1.916], [0.0, 3.613, 1.916], [0.0, 7.227, 1.916], [0.0, 0.0, 1.916], [2.555, 3.613, 1.916], [2.555, 7.227, 1.916], [2.555, 0.0, 1.916], [0.0, 2.71, 3.194], [0.0, 6.323, 3.194], [0.0, 9.936, 3.194], [2.555, 2.71, 3.194], [2.555, 6.323, 3.194], [2.555, 9.936, 3.194], [1.278, 5.42, 3.194], [1.278, 9.033, 3.194], [1.278, 1.807, 3.194], [3.832, 5.42, 3.194], [3.832, 9.033, 3.194], [3.832, 1.807, 3.194], [2.552, 7.231, 4.455], [3.834, 0.896, 4.473], [3.832, 4.511, 4.468], [3.833, 8.126, 4.473], [0.002, 7.225, 4.458], [5.111, 3.611, 4.461], [1.283, 0.898, 4.476], [1.282, 4.507, 4.467], [1.273, 8.132, 4.474], [2.56, 3.605, 4.465], [5.115, 0.001, 4.461], [2.558, -0.004, 4.465], [2.555, 6.327, 5.721], [5.107, 6.326, 5.73], [3.832, 5.424, 5.726], [0.004, 2.706, 5.743], [0.003, 9.941, 5.749], [1.278, 5.425, 5.723], [2.562, 2.7, 5.747], [3.841, 1.801, 5.743], [2.556, 9.94, 5.755], [3.835, 9.042, 5.741], [1.282, 1.805, 5.744], [1.28, 9.039, 5.746], [2.555, 7.225, 6.982], [5.11, 7.229, 6.986], [-0.003, 3.618, 6.998], [1.274, 4.514, 7.002], [2.557, 3.621, 6.997], [3.833, 4.518, 7.006], [1.278, 8.126, 7.025], [0.0, -0.006, 7.02], [3.83, 8.125, 7.019], [2.552, -0.005, 7.024], [1.275, 0.903, 7.032], [3.83, 0.898, 7.032], [2.55, 6.319, 8.244], [5.104, 6.318, 8.244], [1.273, 5.442, 8.252], [3.828, 5.442, 8.256], [1.277, 1.849, 8.302], [3.831, 1.849, 8.299], [-0.001, 2.738, 8.31], [2.554, 2.739, 8.307], [1.276, 8.998, 8.316], [3.832, 8.996, 8.313], [2.554, 9.878, 8.344], [5.108, 9.88, 8.342], [3.831, 0.894, 9.489], [1.276, 0.89, 9.49], [2.556, 7.199, 9.505], [0.001, 7.2, 9.505], [2.552, 3.743, 9.509], [-0.003, 3.745, 9.509], [2.555, 0.067, 9.519], [-0.003, 0.067, 9.519], [1.274, 4.589, 9.562], [3.828, 4.589, 9.564], [1.278, 8.023, 9.636], [3.833, 8.023, 9.636], [1.279, 6.281, 11.208], [3.834, 6.295, 11.208], [1.275, 3.645, 11.391], [3.834, 9.101, 11.404], [3.83, 3.652, 11.392], [1.283, 9.092, 11.405], [3.829, 0.795, 11.428], [1.274, 0.784, 11.43], [0.002, 7.658, 13.249], [2.557, 7.658, 13.251], [2.554, 2.247, 13.316], [-0.001, 2.246, 13.316], [2.556, 4.976, 13.312], [0.001, 4.975, 13.312], [0.0, 10.363, 13.436], [2.555, 10.363, 13.439], [1.277, 0.913, 15.341], [1.277, 8.971, 15.329], [1.277, 6.302, 15.306], [1.276, 3.617, 15.304], [3.832, 0.912, 15.341], [3.832, 8.97, 15.329], [3.832, 6.301, 15.306], [3.831, 3.616, 15.304], [2.554, 2.249, 17.298], [2.555, 10.374, 17.292], [2.555, 7.648, 17.282], [2.554, 4.945, 17.296], [-0.001, 2.249, 17.298], [-0.0, 10.374, 17.292], [0.0, 7.648, 17.282], [-0.001, 4.945, 17.296], [1.276, 0.93, 19.271], [1.276, 8.973, 19.231], [1.276, 6.296, 19.266], [1.274, 3.586, 19.299], [3.831, 0.931, 19.271], [3.831, 8.973, 19.231], [3.831, 6.296, 19.266], [3.829, 3.586, 19.299]]}, "structure_relaxed_in_r2scan": {"lattice_angstrom": [[5.11, 0.0, 0.0], [0.0, 10.84, 0.0], [1.278, 2.256, 34.515]], "species": ["Pt", "Pt", "Pt", "Pt", "Pt", "Pt", "Pt", "Pt", "V", "V", "V", "V", "V", "V", "V", "V", "N", "N", "N", "N", "B", "B", "B", "N", "N", "B", "B", "B", "N", "B", "B", "N", "N", "N", "B", "B", "N", "N", "B", "B", "N", "N", "N", "N", "N", "N", "B", "B", "B", "B", "B", "B", "B", "B", "B", "B", "B", "B", "N", "N", "N", "N", "N", "N", "B", "N", "B", "B", "B", "N", "N", "B", "N", "B", "N", "N", "N", "N", "N", "N", "N", "N", "B", "B", "B", "B", "B", "B", "N", "N", "N", "N", "N", "N", "B", "B", "B", "B", "B", "B", "N", "N", "N", "N", "N", "N", "B", "B", "B", "B", "B", "B", "N", "N", "N", "N", "N", "N", "B", "B", "B", "B", "B", "B", "N", "N", "N", "N", "N", "N", "B", "B", "B", "B", "B", "B", "N", "N", "N", "N", "N", "N", "B", "B", "B", "B", "B", "B", "B", "N", "N", "N", "B", "B", "N", "N", "N", "B", "B", "B", "N", "N", "B", "N", "N", "B", "N", "B", "N", "B", "B", "B", "B", "B", "B", "N", "B", "N", "N", "B", "N", "B", "N", "N", "N", "N", "B", "B", "B", "B", "N", "N", "B", "B", "N", "N", "N", "N", "B", "B", "B", "B", "B", "B", "N", "N", "N", "N", "V", "V", "V", "V", "V", "V", "V", "V", "Pt", "Pt", "Pt", "Pt", "Pt", "Pt", "Pt", "Pt", "V", "V", "V", "V", "V", "V", "V", "V", "Pt", "Pt", "Pt", "Pt", "Pt", "Pt", "Pt", "Pt", "V", "V", "V", "V", "V", "V", "V", "V"], "cartesian_positions_angstrom": [[1.277, 8.186, -13.418], [3.832, 8.186, -13.418], [1.277, 2.817, -13.353], [3.832, 2.817, -13.353], [3.832, 5.524, -13.32], [1.277, 5.524, -13.321], [1.277, 0.076, -13.203], [3.832, 0.076, -13.203], [2.555, 9.401, -11.42], [5.11, 9.402, -11.42], [5.11, 1.593, -11.362], [2.555, 1.592, -11.362], [5.11, 4.115, -11.298], [2.555, 4.114, -11.298], [3.832, 6.895, -11.16], [1.277, 6.895, -11.16], [2.555, 2.741, -9.612], [5.11, 2.741, -9.612], [2.554, 6.294, -9.533], [5.11, 6.294, -9.533], [3.832, 5.373, -9.546], [1.277, 5.372, -9.546], [1.277, 1.91, -9.525], [2.554, 9.924, -9.545], [5.11, 9.924, -9.545], [3.832, 1.909, -9.525], [1.277, 9.071, -9.536], [3.832, 9.072, -9.536], [1.276, 0.924, -8.32], [2.553, 0.025, -8.337], [5.109, 0.026, -8.338], [3.831, 0.922, -8.322], [3.833, 8.11, -8.306], [1.278, 8.106, -8.307], [2.556, 3.617, -8.286], [5.109, 7.222, -8.302], [3.832, 4.496, -8.275], [1.279, 4.494, -8.276], [2.557, 7.222, -8.302], [5.11, 3.62, -8.288], [2.556, 9.947, -7.036], [5.114, 9.946, -7.038], [5.111, 2.706, -7.024], [2.557, 2.705, -7.02], [2.554, 6.319, -7.012], [0.002, 6.318, -7.014], [3.834, 1.805, -7.021], [1.279, 1.806, -7.019], [3.835, 9.042, -7.033], [1.279, 5.419, -7.006], [1.28, 9.038, -7.034], [3.833, 5.422, -7.006], [2.554, -0.001, -5.754], [0.002, -0.004, -5.754], [5.11, 3.612, -5.742], [2.554, 7.228, -5.746], [2.556, 3.612, -5.739], [5.109, 7.228, -5.748], [1.277, 0.904, -5.746], [1.278, 4.513, -5.736], [3.834, 0.899, -5.751], [3.832, 8.133, -5.751], [1.276, 8.132, -5.749], [3.834, 4.514, -5.737], [1.276, 1.808, -4.468], [-0.003, 2.709, -4.469], [1.277, 9.033, -4.474], [3.831, 9.032, -4.474], [1.276, 5.421, -4.465], [2.556, 2.707, -4.468], [5.108, 9.935, -4.471], [3.832, 1.802, -4.472], [2.554, 9.937, -4.472], [3.832, 5.422, -4.466], [5.109, 6.326, -4.467], [2.554, 6.325, -4.466], [3.832, 4.517, -3.194], [3.832, 8.13, -3.194], [3.832, 0.903, -3.194], [1.278, 4.517, -3.194], [1.278, 8.13, -3.194], [1.278, 0.903, -3.194], [0.0, 7.227, -3.194], [0.0, 0.0, -3.194], [0.0, 3.613, -3.194], [2.555, 7.227, -3.194], [2.555, 0.0, -3.194], [2.555, 3.613, -3.194], [0.0, 6.323, -1.916], [0.0, 9.936, -1.916], [0.0, 2.71, -1.916], [2.555, 6.323, -1.916], [2.555, 9.936, -1.916], [2.555, 2.71, -1.916], [1.278, 9.033, -1.916], [1.278, 1.807, -1.916], [1.278, 5.42, -1.916], [3.832, 9.033, -1.916], [3.832, 1.807, -1.916], [3.832, 5.42, -1.916], [1.278, 8.13, -0.639], [1.278, 0.903, -0.639], [1.278, 4.517, -0.639], [3.832, 8.13, -0.639], [3.832, 0.903, -0.639], [3.832, 4.517, -0.639], [2.555, 0.0, -0.639], [2.555, 3.613, -0.639], [2.555, 7.227, -0.639], [5.11, 0.0, -0.639], [5.11, 3.613, -0.639], [5.11, 7.227, -0.639], [2.555, 9.936, 0.639], [2.555, 2.71, 0.639], [2.555, 6.323, 0.639], [0.0, 9.936, 0.639], [0.0, 2.71, 0.639], [0.0, 6.323, 0.639], [3.832, 1.807, 0.639], [3.832, 5.42, 0.639], [3.832, 9.033, 0.639], [1.278, 1.807, 0.639], [1.278, 5.42, 0.639], [1.278, 9.033, 0.639], [3.832, 0.903, 1.916], [3.832, 4.517, 1.916], [3.832, 8.13, 1.916], [1.278, 0.903, 1.916], [1.278, 4.517, 1.916], [1.278, 8.13, 1.916], [0.0, 3.613, 1.916], [0.0, 7.227, 1.916], [0.0, 0.0, 1.916], [2.555, 3.613, 1.916], [2.555, 7.227, 1.916], [2.555, 0.0, 1.916], [0.0, 2.71, 3.194], [0.0, 6.323, 3.194], [0.0, 9.936, 3.194], [2.555, 2.71, 3.194], [2.555, 6.323, 3.194], [2.555, 9.936, 3.194], [1.278, 5.42, 3.194], [1.278, 9.033, 3.194], [1.278, 1.807, 3.194], [3.832, 5.42, 3.194], [3.832, 9.033, 3.194], [3.832, 1.807, 3.194], [2.556, 7.228, 4.465], [3.83, 0.9, 4.47], [3.831, 4.514, 4.47], [3.834, 8.131, 4.47], [0.002, 7.228, 4.464], [5.108, 3.61, 4.471], [1.276, 0.9, 4.47], [1.275, 4.516, 4.471], [1.279, 8.132, 4.47], [2.553, 3.612, 4.469], [5.108, -0.001, 4.472], [2.553, -0.002, 4.472], [2.554, 6.325, 5.734], [5.109, 6.329, 5.736], [3.833, 5.423, 5.739], [-0.002, 2.71, 5.751], [0.001, 9.937, 5.754], [1.276, 5.423, 5.741], [2.551, 2.711, 5.75], [3.829, 1.806, 5.747], [2.556, 9.937, 5.756], [3.833, 9.036, 5.749], [1.275, 1.804, 5.749], [1.278, 9.037, 5.749], [2.556, 7.222, 7.004], [5.112, 7.227, 7.004], [-0.003, 3.621, 7.026], [1.275, 4.522, 7.019], [2.553, 3.621, 7.025], [3.83, 4.522, 7.017], [1.281, 8.123, 7.023], [-0.0, -0.001, 7.035], [3.832, 8.122, 7.023], [2.555, -0.0, 7.036], [1.277, 0.905, 7.028], [3.833, 0.906, 7.026], [2.556, 6.322, 8.267], [5.111, 6.324, 8.266], [1.278, 5.442, 8.289], [3.834, 5.441, 8.288], [1.278, 1.843, 8.318], [3.832, 1.843, 8.317], [-0.0, 2.739, 8.321], [2.555, 2.74, 8.32], [1.277, 9.005, 8.314], [3.832, 9.006, 8.314], [2.554, 9.879, 8.333], [5.11, 9.88, 8.333], [3.833, 0.88, 9.477], [1.278, 0.879, 9.477], [2.555, 7.23, 9.513], [0.0, 7.23, 9.513], [2.555, 3.727, 9.533], [-0.0, 3.727, 9.533], [2.556, 0.032, 9.548], [0.0, 0.032, 9.548], [1.278, 4.581, 9.591], [3.832, 4.581, 9.591], [1.278, 8.043, 9.644], [3.833, 8.044, 9.644], [1.278, 6.373, 11.212], [3.833, 6.374, 11.212], [1.278, 3.711, 11.414], [3.832, 9.172, 11.38], [3.832, 3.711, 11.414], [1.277, 9.172, 11.38], [3.833, 0.957, 11.389], [1.278, 0.956, 11.389], [0.0, 7.755, 13.242], [2.555, 7.755, 13.244], [2.555, 2.349, 13.328], [0.0, 2.349, 13.328], [2.555, 5.085, 13.307], [-0.0, 5.085, 13.307], [0.0, 10.472, 13.354], [2.555, 10.472, 13.353], [1.278, 0.995, 15.302], [1.278, 9.088, 15.26], [1.278, 6.399, 15.284], [1.278, 3.708, 15.283], [3.832, 0.995, 15.302], [3.833, 9.087, 15.26], [3.832, 6.398, 15.284], [3.832, 3.708, 15.283], [2.555, 2.346, 17.261], [2.555, 10.47, 17.24], [2.555, 7.753, 17.227], [2.555, 5.047, 17.25], [0.0, 2.346, 17.262], [0.0, 10.47, 17.24], [0.0, 7.753, 17.227], [-0.0, 5.047, 17.25], [1.278, 1.016, 19.229], [1.278, 9.09, 19.182], [1.278, 6.4, 19.21], [1.278, 3.689, 19.236], [3.833, 1.016, 19.229], [3.832, 9.091, 19.182], [3.833, 6.4, 19.21], [3.833, 3.689, 19.236]]}}, {"contact_face": "(110)", "contact_strains_percent": [-1.4, -4.8], "area_angstrom2": 55.4, "formula": "B96N96Pt28V28", "electron_barrier_eV": 3.35, "hole_barrier_eV": 2.43, "interface_energy_J_per_m2": 3.81, "k_mesh": [4, 4, 1], "largest_force_eV_per_angstrom": 0.31, "relaxation_settled": true, "thickest_mixed_layer_angstrom": 0.0, "contact_atoms": 56, "contact_atoms_over_3.6_angstrom_from_the_semiconductors": 40, "structure_from_the_learned_potential": {"lattice_angstrom": [[0.0, 7.227, 0.0], [-7.665, 0.0, 0.0], [-1.276, 1.824, 34.949]], "species": ["V", "V", "Pt", "Pt", "Pt", "Pt", "V", "V", "Pt", "Pt", "Pt", "Pt", "V", "V", "V", "V", "B", "B", "B", "B", "N", "N", "N", "N", "N", "N", "B", "B", "N", "N", "N", "B", "B", "N", "B", "B", "B", "B", "N", "N", "N", "N", "B", "B", "B", "B", "N", "N", "N", "N", "B", "B", "B", "B", "N", "N", "N", "N", "B", "B", "B", "B", "N", "N", "B", "N", "B", "B", "B", "N", "N", "B", "N", "N", "N", "B", "N", "N", "N", "N", "N", "N", "B", "B", "B", "B", "B", "B", "N", "N", "N", "N", "N", "N", "B", "B", "B", "B", "B", "B", "N", "N", "N", "N", "N", "N", "B", "B", "B", "B", "B", "B", "N", "N", "N", "N", "N", "N", "B", "B", "B", "B", "B", "B", "N", "N", "N", "N", "N", "N", "B", "B", "B", "B", "B", "B", "N", "N", "N", "N", "N", "N", "B", "B", "B", "B", "B", "B", "B", "N", "N", "B", "N", "N", "B", "N", "B", "N", "B", "B", "N", "N", "B", "B", "N", "B", "B", "N", "B", "N", "N", "B", "B", "B", "N", "N", "N", "N", "B", "B", "B", "B", "N", "N", "N", "N", "B", "B", "B", "B", "N", "B", "N", "N", "B", "N", "B", "B", "N", "N", "N", "N", "N", "N", "B", "B", "B", "B", "V", "V", "V", "V", "Pt", "Pt", "Pt", "Pt", "V", "V", "Pt", "Pt", "Pt", "Pt", "V", "V", "V", "V", "V", "V", "Pt", "Pt", "Pt", "Pt", "V", "V", "V", "V", "Pt", "Pt", "Pt", "Pt", "V", "V", "V", "V", "Pt", "Pt", "Pt", "Pt"], "cartesian_positions_angstrom": [[-5.106, 1.06, -13.608], [-5.106, 4.673, -13.607], [-7.064, 2.864, -13.569], [-3.148, 2.864, -13.568], [-7.064, 6.477, -13.569], [-3.148, 6.477, -13.568], [-1.273, 4.676, -13.382], [-1.273, 1.063, -13.38], [-6.882, 1.043, -11.611], [-3.33, 1.043, -11.609], [-3.327, 4.656, -11.609], [-6.885, 4.657, -11.61], [-5.106, 2.902, -11.511], [-5.107, 6.512, -11.508], [-1.273, 2.914, -11.284], [-1.274, 6.532, -11.285], [-3.784, 5.482, -9.575], [-6.43, 1.873, -9.576], [-6.441, 5.488, -9.573], [-3.79, 1.867, -9.575], [-5.108, 2.685, -9.565], [-5.11, 6.291, -9.557], [-2.495, 6.29, -9.5], [-0.061, 2.674, -9.496], [-2.5, 2.673, -9.498], [-0.062, 6.301, -9.504], [-1.274, 5.515, -9.313], [-1.28, 1.897, -9.316], [-3.827, 4.506, -8.33], [-6.399, 4.506, -8.333], [-6.394, 0.896, -8.335], [-5.112, 3.623, -8.333], [-5.11, 0.017, -8.334], [-3.822, 0.889, -8.333], [-2.555, 3.617, -8.281], [-2.557, -0.002, -8.277], [-7.667, 3.619, -8.281], [-7.66, 0.007, -8.282], [-1.279, 4.487, -8.243], [-1.282, 0.872, -8.246], [-5.108, 2.698, -7.037], [-5.111, 6.323, -7.038], [-6.381, 5.411, -7.022], [-3.834, 5.414, -7.018], [-6.384, 1.794, -7.022], [-3.832, 1.795, -7.024], [-2.564, 2.7, -7.003], [-7.655, 2.7, -7.006], [-7.656, 6.314, -7.004], [-2.559, 6.315, -6.998], [-1.276, 1.809, -6.965], [-1.276, 5.421, -6.967], [-5.103, 0.006, -5.746], [-5.106, 3.608, -5.748], [-3.838, 4.512, -5.751], [-6.38, 0.902, -5.75], [-6.381, 4.508, -5.755], [-3.828, 0.904, -5.753], [-7.65, -0.003, -5.728], [-2.558, 3.616, -5.732], [-7.659, 3.612, -5.731], [-2.556, 0.002, -5.726], [-1.275, 4.517, -5.726], [-1.27, 0.896, -5.727], [-3.839, 5.42, -4.467], [-5.112, 6.329, -4.473], [-6.382, 1.807, -4.464], [-3.828, 1.808, -4.466], [-6.384, 5.419, -4.47], [-5.107, 2.711, -4.474], [-7.666, 6.321, -4.461], [-1.284, 5.423, -4.451], [-2.549, 2.712, -4.466], [-7.659, 2.713, -4.465], [-2.563, 6.326, -4.463], [-1.269, 1.806, -4.453], [-1.278, 4.517, -3.194], [-1.278, 0.903, -3.194], [-6.387, 4.517, -3.194], [-6.387, 0.903, -3.194], [-3.832, 4.517, -3.194], [-3.832, 0.903, -3.194], [0.0, 0.0, -3.194], [0.0, 3.613, -3.194], [-5.11, 0.0, -3.194], [-5.11, 3.613, -3.194], [-2.555, 0.0, -3.194], [-2.555, 3.613, -3.194], [0.0, 6.323, -1.916], [0.0, 2.71, -1.916], [-5.11, 6.323, -1.916], [-5.11, 2.71, -1.916], [-2.555, 6.323, -1.916], [-2.555, 2.71, -1.916], [-6.387, 1.807, -1.916], [-6.387, 5.42, -1.916], [-3.832, 1.807, -1.916], [-3.832, 5.42, -1.916], [-1.278, 1.807, -1.916], [-1.278, 5.42, -1.916], [-6.387, 0.903, -0.639], [-6.387, 4.517, -0.639], [-3.832, 0.903, -0.639], [-3.832, 4.517, -0.639], [-1.278, 0.903, -0.639], [-1.278, 4.517, -0.639], [-5.11, 3.613, -0.639], [-5.11, 7.227, -0.639], [-2.555, 3.613, -0.639], [-2.555, 7.227, -0.639], [0.0, 3.613, -0.639], [0.0, 7.227, -0.639], [-5.11, 2.71, 0.639], [-5.11, 6.323, 0.639], [-2.555, 2.71, 0.639], [-2.555, 6.323, 0.639], [-7.665, 2.71, 0.639], [-7.665, 6.323, 0.639], [-3.832, 5.42, 0.639], [-3.832, 1.807, 0.639], [-1.278, 5.42, 0.639], [-1.278, 1.807, 0.639], [-6.387, 5.42, 0.639], [-6.387, 1.807, 0.639], [-3.832, 4.517, 1.916], [-3.832, 0.903, 1.916], [-1.278, 4.517, 1.916], [-1.278, 0.903, 1.916], [-6.387, 4.517, 1.916], [-6.387, 0.903, 1.916], [-2.555, 0.0, 1.916], [-2.555, 3.613, 1.916], [0.0, 0.0, 1.916], [0.0, 3.613, 1.916], [-5.11, 0.0, 1.916], [-5.11, 3.613, 1.916], [-2.555, 6.323, 3.194], [-2.555, 2.71, 3.194], [0.0, 6.323, 3.194], [0.0, 2.71, 3.194], [-5.11, 6.323, 3.194], [-5.11, 2.71, 3.194], [-1.278, 1.807, 3.194], [-1.278, 5.42, 3.194], [-6.387, 1.807, 3.194], [-6.387, 5.42, 3.194], [-3.832, 1.807, 3.194], [-3.832, 5.42, 3.194], [-2.55, 3.61, 4.452], [-3.831, 0.904, 4.466], [-1.276, 4.517, 4.463], [-2.553, -0.002, 4.451], [-1.277, 0.9, 4.46], [-6.381, 4.519, 4.473], [-5.11, 0.001, 4.463], [-3.834, 4.511, 4.464], [-5.113, 3.609, 4.461], [-6.385, 0.902, 4.471], [-7.658, 3.617, 4.461], [0.004, 0.002, 4.462], [-2.56, 2.707, 5.726], [-2.555, 6.321, 5.728], [-1.269, 5.426, 5.722], [-3.842, 1.81, 5.731], [-5.116, 6.323, 5.75], [-3.838, 5.423, 5.727], [-1.272, 1.812, 5.718], [-7.66, 6.322, 5.746], [-6.388, 5.423, 5.741], [-7.661, 2.71, 5.746], [-5.115, 2.714, 5.753], [-6.386, 1.81, 5.74], [-2.551, 3.621, 6.961], [-2.553, 0.01, 6.963], [-3.835, 0.904, 7.005], [-1.269, 0.907, 6.997], [-1.269, 4.518, 6.997], [-3.833, 4.515, 6.998], [-7.658, 0.001, 7.014], [-5.105, -0.001, 7.023], [-5.105, 3.615, 7.025], [-7.657, 3.613, 7.018], [-6.381, 0.91, 7.039], [-6.382, 4.52, 7.032], [-2.548, 2.69, 8.243], [-2.551, 6.308, 8.242], [-1.27, 1.823, 8.276], [-3.827, 1.824, 8.28], [-1.271, 5.44, 8.275], [-3.827, 5.435, 8.276], [-5.098, 2.712, 8.338], [-6.38, 1.832, 8.333], [0.002, 6.326, 8.33], [-0.0, 2.706, 8.33], [-6.382, 5.442, 8.324], [-5.102, 6.318, 8.332], [-2.551, 3.725, 9.307], [-2.548, 0.105, 9.311], [-1.337, 0.89, 9.496], [-3.769, 4.501, 9.5], [-1.333, 4.504, 9.497], [-3.765, 0.88, 9.495], [-6.387, 4.496, 9.548], [-6.385, 0.883, 9.553], [-0.05, 0.079, 9.572], [-5.054, 3.692, 9.577], [-5.056, 0.075, 9.572], [-0.05, 3.686, 9.572], [-2.547, 4.743, 11.285], [-2.547, 1.128, 11.285], [-6.382, 4.73, 11.499], [-6.381, 1.118, 11.501], [-4.605, 6.48, 11.618], [-4.604, 2.867, 11.618], [-0.498, 6.481, 11.62], [-0.498, 2.867, 11.62], [-2.551, 6.501, 13.387], [-2.551, 2.887, 13.387], [-4.425, 4.687, 13.581], [-4.425, 1.074, 13.581], [-0.676, 4.688, 13.582], [-0.676, 1.075, 13.582], [-6.383, 2.886, 13.613], [-6.383, 6.5, 13.613], [-2.55, 4.676, 15.546], [-6.382, 4.677, 15.492], [-2.55, 1.062, 15.546], [-6.382, 1.064, 15.492], [-0.646, 6.488, 15.527], [-4.453, 6.488, 15.526], [-0.646, 2.875, 15.527], [-4.452, 2.874, 15.527], [-2.55, 2.869, 17.479], [-6.382, 2.87, 17.477], [-2.55, 6.483, 17.479], [-6.382, 6.484, 17.477], [-0.628, 4.679, 17.482], [-4.471, 4.679, 17.481], [-0.628, 1.066, 17.482], [-4.471, 1.066, 17.481], [-2.549, 1.063, 19.41], [-6.382, 1.064, 19.466], [-2.549, 4.676, 19.41], [-6.382, 4.678, 19.466], [-0.646, 2.874, 19.436], [-4.452, 2.874, 19.436], [-0.646, 6.488, 19.436], [-4.452, 6.488, 19.436]]}, "structure_relaxed_in_r2scan": {"lattice_angstrom": [[0.0, 7.227, 0.0], [-7.665, 0.0, 0.0], [-1.283, 1.794, 35.073]], "species": ["V", "V", "Pt", "Pt", "Pt", "Pt", "V", "V", "Pt", "Pt", "Pt", "Pt", "V", "V", "V", "V", "B", "B", "B", "B", "N", "N", "N", "N", "N", "N", "B", "B", "N", "N", "N", "B", "B", "N", "B", "B", "B", "B", "N", "N", "N", "N", "B", "B", "B", "B", "N", "N", "N", "N", "B", "B", "B", "B", "N", "N", "N", "N", "B", "B", "B", "B", "N", "N", "B", "N", "B", "B", "B", "N", "N", "B", "N", "N", "N", "B", "N", "N", "N", "N", "N", "N", "B", "B", "B", "B", "B", "B", "N", "N", "N", "N", "N", "N", "B", "B", "B", "B", "B", "B", "N", "N", "N", "N", "N", "N", "B", "B", "B", "B", "B", "B", "N", "N", "N", "N", "N", "N", "B", "B", "B", "B", "B", "B", "N", "N", "N", "N", "N", "N", "B", "B", "B", "B", "B", "B", "N", "N", "N", "N", "N", "N", "B", "B", "B", "B", "B", "B", "B", "N", "N", "B", "N", "N", "B", "N", "B", "N", "B", "B", "N", "N", "B", "B", "N", "B", "B", "N", "B", "N", "N", "B", "B", "B", "N", "N", "N", "N", "B", "B", "B", "B", "N", "N", "N", "N", "B", "B", "B", "B", "N", "B", "N", "N", "B", "N", "B", "B", "N", "N", "N", "N", "N", "N", "B", "B", "B", "B", "V", "V", "V", "V", "Pt", "Pt", "Pt", "Pt", "V", "V", "Pt", "Pt", "Pt", "Pt", "V", "V", "V", "V", "V", "V", "Pt", "Pt", "Pt", "Pt", "V", "V", "V", "V", "Pt", "Pt", "Pt", "Pt", "V", "V", "V", "V", "Pt", "Pt", "Pt", "Pt"], "cartesian_positions_angstrom": [[-5.105, 1.08, -13.647], [-5.105, 4.692, -13.647], [-7.057, 2.885, -13.635], [-3.152, 2.885, -13.635], [-7.056, 6.498, -13.636], [-3.153, 6.498, -13.636], [-1.272, 4.696, -13.409], [-1.272, 1.082, -13.407], [-6.886, 1.06, -11.67], [-3.325, 1.059, -11.672], [-3.324, 4.672, -11.67], [-6.886, 4.673, -11.67], [-5.106, 2.896, -11.51], [-5.105, 6.508, -11.508], [-1.272, 2.955, -11.301], [-1.272, 6.568, -11.303], [-3.776, 5.478, -9.605], [-6.433, 1.869, -9.602], [-6.431, 5.482, -9.603], [-3.786, 1.861, -9.608], [-5.106, 2.687, -9.566], [-5.102, 6.298, -9.563], [-2.478, 6.297, -9.502], [-0.067, 2.688, -9.5], [-2.49, 2.681, -9.503], [-0.062, 6.303, -9.511], [-1.268, 5.548, -9.253], [-1.276, 1.935, -9.252], [-3.824, 4.51, -8.347], [-6.389, 4.51, -8.349], [-6.39, 0.9, -8.345], [-5.108, 3.628, -8.355], [-5.106, 0.017, -8.353], [-3.822, 0.903, -8.345], [-2.555, 3.629, -8.29], [-2.557, 0.017, -8.29], [-7.657, 3.63, -8.283], [-7.657, 0.016, -8.294], [-1.276, 4.495, -8.246], [-1.274, 0.884, -8.244], [-5.104, 2.715, -7.042], [-5.111, 6.326, -7.043], [-6.385, 5.422, -7.044], [-3.838, 5.423, -7.04], [-6.377, 1.81, -7.039], [-3.833, 1.812, -7.041], [-2.555, 2.713, -7.003], [-7.654, 2.712, -6.998], [-7.662, 6.328, -7.006], [-2.561, 6.327, -7.003], [-1.272, 1.824, -6.962], [-1.278, 5.436, -6.967], [-5.109, -0.004, -5.759], [-5.104, 3.617, -5.759], [-3.83, 4.52, -5.751], [-6.381, 0.903, -5.752], [-6.384, 4.514, -5.757], [-3.835, 0.901, -5.761], [-7.653, 0.001, -5.74], [-2.563, 3.614, -5.737], [-7.654, 3.613, -5.735], [-2.562, 0.0, -5.736], [-1.274, 4.516, -5.729], [-1.276, 0.903, -5.724], [-3.831, 5.425, -4.472], [-5.104, 6.327, -4.472], [-6.39, 1.812, -4.473], [-3.844, 1.808, -4.477], [-6.377, 5.422, -4.476], [-5.118, 2.715, -4.476], [-7.662, 6.321, -4.468], [-1.277, 5.42, -4.458], [-2.559, 2.707, -4.466], [-7.671, 2.712, -4.463], [-2.549, 6.326, -4.465], [-1.279, 1.809, -4.457], [-1.278, 4.517, -3.194], [-1.278, 0.903, -3.194], [-6.387, 4.517, -3.194], [-6.387, 0.903, -3.194], [-3.832, 4.517, -3.194], [-3.832, 0.903, -3.194], [0.0, 0.0, -3.194], [0.0, 3.613, -3.194], [-5.11, 0.0, -3.194], [-5.11, 3.613, -3.194], [-2.555, 0.0, -3.194], [-2.555, 3.613, -3.194], [0.0, 6.323, -1.916], [0.0, 2.71, -1.916], [-5.11, 6.323, -1.916], [-5.11, 2.71, -1.916], [-2.555, 6.323, -1.916], [-2.555, 2.71, -1.916], [-6.387, 1.807, -1.916], [-6.387, 5.42, -1.916], [-3.832, 1.807, -1.916], [-3.832, 5.42, -1.916], [-1.278, 1.807, -1.916], [-1.278, 5.42, -1.916], [-6.387, 0.903, -0.639], [-6.387, 4.517, -0.639], [-3.832, 0.903, -0.639], [-3.832, 4.517, -0.639], [-1.278, 0.903, -0.639], [-1.278, 4.517, -0.639], [-5.11, 3.613, -0.639], [-5.11, 7.227, -0.639], [-2.555, 3.613, -0.639], [-2.555, 7.227, -0.639], [0.0, 3.613, -0.639], [0.0, 7.227, -0.639], [-5.11, 2.71, 0.639], [-5.11, 6.323, 0.639], [-2.555, 2.71, 0.639], [-2.555, 6.323, 0.639], [-7.665, 2.71, 0.639], [-7.665, 6.323, 0.639], [-3.832, 5.42, 0.639], [-3.832, 1.807, 0.639], [-1.278, 5.42, 0.639], [-1.278, 1.807, 0.639], [-6.387, 5.42, 0.639], [-6.387, 1.807, 0.639], [-3.832, 4.517, 1.916], [-3.832, 0.903, 1.916], [-1.278, 4.517, 1.916], [-1.278, 0.903, 1.916], [-6.387, 4.517, 1.916], [-6.387, 0.903, 1.916], [-2.555, 0.0, 1.916], [-2.555, 3.613, 1.916], [0.0, 0.0, 1.916], [0.0, 3.613, 1.916], [-5.11, 0.0, 1.916], [-5.11, 3.613, 1.916], [-2.555, 6.323, 3.194], [-2.555, 2.71, 3.194], [0.0, 6.323, 3.194], [0.0, 2.71, 3.194], [-5.11, 6.323, 3.194], [-5.11, 2.71, 3.194], [-1.278, 1.807, 3.194], [-1.278, 5.42, 3.194], [-6.387, 1.807, 3.194], [-6.387, 5.42, 3.194], [-3.832, 1.807, 3.194], [-3.832, 5.42, 3.194], [-2.55, 3.614, 4.453], [-3.833, 0.905, 4.47], [-1.278, 4.522, 4.464], [-2.555, 0.003, 4.455], [-1.278, 0.905, 4.464], [-6.385, 4.518, 4.469], [-5.112, -0.002, 4.474], [-3.829, 4.51, 4.463], [-5.116, 3.614, 4.472], [-6.382, 0.902, 4.473], [-7.658, 3.616, 4.475], [0.006, 0.004, 4.476], [-2.556, 2.708, 5.723], [-2.56, 6.321, 5.726], [-1.27, 5.422, 5.737], [-3.845, 1.808, 5.739], [-5.115, 6.32, 5.755], [-3.847, 5.413, 5.737], [-1.269, 1.803, 5.737], [-7.665, 6.32, 5.755], [-6.39, 5.418, 5.753], [-7.666, 2.705, 5.753], [-5.113, 2.71, 5.752], [-6.39, 1.806, 5.756], [-2.557, 3.627, 6.966], [-2.555, 0.013, 6.967], [-3.839, 0.905, 7.002], [-1.275, 0.902, 6.999], [-1.272, 4.518, 7.0], [-3.841, 4.516, 7.008], [-7.665, -0.001, 7.04], [-5.116, -0.0, 7.038], [-5.116, 3.61, 7.038], [-7.661, 3.61, 7.036], [-6.391, 0.899, 7.039], [-6.388, 4.512, 7.036], [-2.558, 2.682, 8.242], [-2.557, 6.294, 8.243], [-1.278, 1.814, 8.284], [-3.838, 1.815, 8.293], [-1.276, 5.431, 8.289], [-3.836, 5.43, 8.293], [-5.106, 2.7, 8.341], [-6.392, 1.82, 8.348], [-0.008, 6.31, 8.343], [-0.013, 2.7, 8.338], [-6.388, 5.428, 8.351], [-5.102, 6.311, 8.339], [-2.557, 3.741, 9.246], [-2.556, 0.115, 9.253], [-1.351, 0.872, 9.497], [-3.77, 4.49, 9.506], [-1.344, 4.492, 9.504], [-3.764, 0.865, 9.501], [-6.39, 4.476, 9.556], [-6.391, 0.866, 9.555], [-0.055, 0.05, 9.6], [-5.061, 3.661, 9.602], [-5.063, 0.048, 9.6], [-0.054, 3.66, 9.6], [-2.554, 4.753, 11.298], [-2.554, 1.136, 11.298], [-6.388, 4.69, 11.503], [-6.388, 1.076, 11.502], [-4.604, 6.469, 11.664], [-4.605, 2.855, 11.663], [-0.507, 6.469, 11.664], [-0.506, 2.856, 11.664], [-2.555, 6.492, 13.406], [-2.555, 2.879, 13.403], [-4.437, 4.68, 13.626], [-4.437, 1.067, 13.626], [-0.673, 4.68, 13.626], [-0.674, 1.067, 13.626], [-6.388, 2.874, 13.635], [-6.388, 6.488, 13.635], [-2.555, 4.67, 15.565], [-6.388, 4.671, 15.541], [-2.555, 1.056, 15.565], [-6.388, 1.058, 15.541], [-0.647, 6.481, 15.579], [-4.463, 6.481, 15.579], [-0.648, 2.868, 15.579], [-4.463, 2.868, 15.579], [-2.555, 2.867, 17.53], [-6.388, 2.865, 17.531], [-2.555, 6.48, 17.53], [-6.388, 6.478, 17.531], [-0.638, 4.672, 17.531], [-4.473, 4.672, 17.531], [-0.638, 1.059, 17.531], [-4.472, 1.058, 17.531], [-2.555, 1.056, 19.496], [-6.388, 1.058, 19.521], [-2.555, 4.67, 19.495], [-6.388, 4.671, 19.52], [-0.648, 2.867, 19.483], [-4.462, 2.867, 19.483], [-0.648, 6.481, 19.483], [-4.462, 6.48, 19.483]]}}, {"contact_face": "(001)", "contact_strains_percent": [6.4, 0.3], "area_angstrom2": 46.2, "formula": "B65N65Pt19V22", "electron_barrier_eV": 3.05, "hole_barrier_eV": 2.73, "interface_energy_J_per_m2": 3.7, "rough_electron_barriers_at_the_semiconductors_upper_and_lower_faces_from_the_field_in_its_middle_eV": [2.91, 3.2], "k_mesh": [4, 4, 1], "largest_force_eV_per_angstrom": 0.283, "relaxation_settled": true, "thickest_mixed_layer_angstrom": 0.0, "contact_atoms": 41, "contact_atoms_over_3.6_angstrom_from_the_semiconductors": 29, "structure_from_the_learned_potential": {"lattice_angstrom": [[-5.11, 3.613, 0.0], [-2.555, -7.227, 0.0], [-2.593, -0.977, 30.145]], "species": ["Pt", "Pt", "Pt", "Pt", "Pt", "Pt", "Pt", "V", "V", "V", "V", "V", "N", "N", "B", "N", "B", "N", "N", "B", "B", "B", "N", "B", "B", "N", "B", "N", "B", "N", "N", "B", "N", "B", "N", "B", "B", "B", "N", "N", "N", "B", "B", "N", "N", "B", "N", "B", "B", "N", "N", "B", "N", "N", "N", "N", "N", "B", "B", "B", "B", "B", "N", "N", "N", "N", "N", "B", "B", "B", "B", "B", "N", "N", "N", "N", "N", "B", "B", "B", "B", "B", "N", "N", "N", "N", "N", "B", "B", "B", "B", "B", "N", "N", "N", "N", "N", "B", "B", "B", "B", "B", "N", "N", "N", "N", "N", "B", "B", "B", "B", "B", "B", "B", "B", "N", "B", "B", "N", "N", "N", "N", "N", "N", "B", "B", "N", "N", "B", "B", "B", "N", "B", "B", "B", "N", "N", "B", "B", "N", "N", "N", "V", "V", "V", "V", "V", "Pt", "Pt", "Pt", "Pt", "Pt", "Pt", "V", "V", "V", "V", "V", "V", "Pt", "Pt", "Pt", "Pt", "Pt", "Pt", "V", "V", "V", "V", "V", "V"], "cartesian_positions_angstrom": [[-5.73, 1.017, -12.102], [-6.964, -2.508, -12.05], [-4.425, -1.347, -12.086], [-1.911, -0.166, -12.031], [-5.606, -4.947, -11.907], [-3.116, -3.716, -11.846], [-5.08, 2.83, -10.196], [-3.837, 0.34, -10.132], [-5.068, -2.93, -10.111], [-3.7, -5.605, -10.112], [-6.356, -0.753, -9.998], [-2.464, -1.914, -9.963], [-1.329, -2.784, -8.316], [-3.822, -2.754, -8.296], [-2.542, -7.14, -8.283], [-6.345, -2.691, -8.292], [-2.549, 0.041, -8.274], [-3.836, -6.317, -8.244], [-3.84, 0.862, -8.258], [-5.115, 0.053, -8.239], [-2.576, -3.62, -8.207], [-5.106, -3.544, -8.129], [-5.11, 2.697, -7.061], [-1.282, -1.802, -7.041], [-3.83, -1.792, -7.033], [-2.551, -0.918, -7.041], [-3.843, 1.81, -7.037], [-5.102, -0.906, -7.015], [-6.363, -1.8, -7.014], [-2.558, -4.552, -7.001], [-5.115, -4.542, -7.01], [-3.833, -5.432, -6.999], [-1.276, -2.707, -5.759], [-2.55, -7.23, -5.746], [-3.831, -2.708, -5.753], [-2.553, 0.004, -5.74], [-5.105, 0.002, -5.728], [-2.555, -3.615, -5.731], [-3.834, 0.904, -5.75], [-6.385, -2.714, -5.747], [-3.829, -6.334, -5.738], [-5.11, -3.613, -5.723], [-1.278, -1.797, -4.47], [-5.11, 2.712, -4.478], [-5.114, -0.904, -4.467], [-3.834, -1.799, -4.47], [-2.559, -0.9, -4.478], [-3.836, 1.81, -4.471], [-6.388, -1.804, -4.468], [-2.553, -4.516, -4.47], [-5.108, -4.522, -4.466], [-3.826, -5.423, -4.465], [-3.832, -2.71, -3.194], [-3.832, 0.903, -3.194], [-1.278, -2.71, -3.194], [-3.832, -6.323, -3.194], [-6.387, -2.71, -3.194], [-2.555, 0.0, -3.194], [-5.11, -3.613, -3.194], [0.0, 0.0, -3.194], [-2.555, -3.613, -3.194], [-5.11, 0.0, -3.194], [-2.555, -0.903, -1.916], [-5.11, -4.517, -1.916], [-5.11, 2.71, -1.916], [-2.555, -4.517, -1.916], [-5.11, -0.903, -1.916], [-3.832, -5.42, -1.916], [-3.832, -1.807, -1.916], [-6.387, -1.807, -1.916], [-1.278, -1.807, -1.916], [-3.832, 1.807, -1.916], [-3.832, -6.323, -0.639], [-3.832, -2.71, -0.639], [-6.387, -2.71, -0.639], [-1.278, -2.71, -0.639], [-3.832, 0.903, -0.639], [-2.555, -3.613, -0.639], [-2.555, 0.0, -0.639], [-5.11, 0.0, -0.639], [-2.555, -7.227, -0.639], [-5.11, -3.613, -0.639], [-2.555, -4.517, 0.639], [-2.555, -0.903, 0.639], [-5.11, -0.903, 0.639], [-5.11, 2.71, 0.639], [-5.11, -4.517, 0.639], [-1.278, -1.807, 0.639], [-3.832, -5.42, 0.639], [-3.832, 1.807, 0.639], [-6.387, -1.807, 0.639], [-3.832, -1.807, 0.639], [-1.278, -2.71, 1.916], [-3.832, -6.323, 1.916], [-3.832, 0.903, 1.916], [-6.387, -2.71, 1.916], [-3.832, -2.71, 1.916], [-2.555, -7.227, 1.916], [-2.555, -3.613, 1.916], [-5.11, -3.613, 1.916], [-5.11, 0.0, 1.916], [-2.555, 0.0, 1.916], [-5.11, 2.71, 3.194], [-2.555, -4.517, 3.194], [-5.11, -4.517, 3.194], [-5.11, -0.903, 3.194], [-2.555, -0.903, 3.194], [-6.387, -1.807, 3.194], [-1.278, -1.807, 3.194], [-3.832, -1.807, 3.194], [-3.832, 1.807, 3.194], [-3.832, -5.42, 3.194], [-2.563, -7.232, 4.448], [-5.107, -3.62, 4.447], [-2.556, -3.623, 4.457], [-6.393, -2.731, 4.477], [-5.117, -0.003, 4.461], [-2.561, -0.008, 4.464], [-3.835, -2.72, 4.47], [-3.841, 0.898, 4.477], [-3.835, -6.342, 4.468], [-1.283, -2.717, 4.484], [-2.559, -4.557, 5.725], [-5.094, -4.55, 5.742], [-3.827, -5.434, 5.725], [-3.836, -1.792, 5.746], [-2.555, -0.915, 5.752], [-5.12, -0.919, 5.746], [-6.376, -1.803, 5.746], [-3.826, 1.807, 5.767], [-1.299, -1.818, 5.782], [-5.117, 2.694, 5.805], [-2.543, -7.046, 6.825], [-5.082, -3.579, 6.896], [-2.6, -3.641, 6.964], [-3.842, 0.87, 6.982], [-3.824, -2.718, 6.99], [-5.13, 0.051, 6.975], [-2.559, 0.007, 7.01], [-1.348, -2.774, 7.039], [-6.362, -2.765, 7.05], [-3.815, -6.352, 7.052], [-2.665, -1.888, 8.677], [-3.754, -5.054, 8.718], [-6.416, -0.462, 8.789], [-4.997, -2.703, 8.807], [-3.836, 0.36, 8.844], [-5.729, -4.729, 10.45], [-1.888, 0.078, 10.521], [-5.724, 1.283, 10.577], [-7.056, -2.313, 10.573], [-3.18, -3.497, 10.748], [-4.464, -1.143, 10.84], [-6.419, -0.526, 12.472], [-5.216, -3.015, 12.498], [-3.904, -5.36, 12.457], [-5.077, 3.102, 12.459], [-3.716, 0.754, 12.457], [-2.434, -1.676, 12.494], [-5.725, 1.282, 14.358], [-4.45, -1.124, 14.343], [-3.18, -3.525, 14.37], [-7.023, -2.318, 14.385], [-5.744, -4.737, 14.4], [-1.898, 0.084, 14.379], [-6.301, -0.497, 16.265], [-5.125, -2.928, 16.244], [-3.874, -5.356, 16.276], [-5.1, 3.049, 16.266], [-3.852, 0.699, 16.287], [-2.506, -1.719, 16.244]]}, "structure_relaxed_in_r2scan": {"lattice_angstrom": [[-5.11, 3.613, 0.0], [-2.555, -7.227, 0.0], [-2.56, -0.968, 30.14]], "species": ["Pt", "Pt", "Pt", "Pt", "Pt", "Pt", "Pt", "V", "V", "V", "V", "V", "N", "N", "B", "N", "B", "N", "N", "B", "B", "B", "N", "B", "B", "N", "B", "N", "B", "N", "N", "B", "N", "B", "N", "B", "B", "B", "N", "N", "N", "B", "B", "N", "N", "B", "N", "B", "B", "N", "N", "B", "N", "N", "N", "N", "N", "B", "B", "B", "B", "B", "N", "N", "N", "N", "N", "B", "B", "B", "B", "B", "N", "N", "N", "N", "N", "B", "B", "B", "B", "B", "N", "N", "N", "N", "N", "B", "B", "B", "B", "B", "N", "N", "N", "N", "N", "B", "B", "B", "B", "B", "N", "N", "N", "N", "N", "B", "B", "B", "B", "B", "B", "B", "B", "N", "B", "B", "N", "N", "N", "N", "N", "N", "B", "B", "N", "N", "B", "B", "B", "N", "B", "B", "B", "N", "N", "B", "B", "N", "N", "N", "V", "V", "V", "V", "V", "Pt", "Pt", "Pt", "Pt", "Pt", "Pt", "V", "V", "V", "V", "V", "V", "Pt", "Pt", "Pt", "Pt", "Pt", "Pt", "V", "V", "V", "V", "V", "V"], "cartesian_positions_angstrom": [[-5.837, 1.012, -12.049], [-6.987, -2.46, -11.992], [-4.455, -1.319, -11.93], [-1.976, -0.156, -12.043], [-5.647, -4.909, -11.994], [-3.186, -3.727, -11.806], [-5.099, 2.862, -10.249], [-3.799, 0.511, -10.138], [-5.154, -3.065, -10.123], [-3.863, -5.669, -10.073], [-6.346, -0.71, -9.954], [-2.498, -1.854, -9.971], [-1.337, -2.805, -8.349], [-3.808, -2.733, -8.312], [-2.54, -7.13, -8.319], [-6.347, -2.67, -8.298], [-2.536, 0.067, -8.279], [-3.833, -6.282, -8.213], [-3.83, 0.877, -8.236], [-5.094, 0.064, -8.24], [-2.59, -3.62, -8.204], [-5.094, -3.552, -8.145], [-5.11, 2.709, -7.073], [-1.277, -1.801, -7.057], [-3.828, -1.794, -7.054], [-2.546, -0.924, -7.054], [-3.837, 1.827, -7.039], [-5.101, -0.901, -7.026], [-6.369, -1.789, -7.039], [-2.558, -4.532, -6.99], [-5.111, -4.515, -6.998], [-3.828, -5.406, -6.99], [-1.268, -2.704, -5.764], [-2.559, -7.23, -5.758], [-3.822, -2.71, -5.748], [-2.554, -0.008, -5.749], [-5.103, 0.003, -5.742], [-2.545, -3.611, -5.733], [-3.828, 0.902, -5.744], [-6.388, -2.712, -5.754], [-3.839, -6.334, -5.733], [-5.109, -3.602, -5.722], [-1.276, -1.808, -4.477], [-5.114, 2.709, -4.475], [-5.109, -0.907, -4.467], [-3.831, -1.808, -4.474], [-2.555, -0.909, -4.47], [-3.835, 1.808, -4.471], [-6.388, -1.811, -4.476], [-2.552, -4.518, -4.461], [-5.104, -4.522, -4.462], [-3.827, -5.427, -4.466], [-3.832, -2.71, -3.194], [-3.832, 0.903, -3.194], [-1.278, -2.71, -3.194], [-3.832, -6.323, -3.194], [-6.387, -2.71, -3.194], [-2.555, 0.0, -3.194], [-5.11, -3.613, -3.194], [0.0, 0.0, -3.194], [-2.555, -3.613, -3.194], [-5.11, 0.0, -3.194], [-2.555, -0.903, -1.916], [-5.11, -4.517, -1.916], [-5.11, 2.71, -1.916], [-2.555, -4.517, -1.916], [-5.11, -0.903, -1.916], [-3.832, -5.42, -1.916], [-3.832, -1.807, -1.916], [-6.387, -1.807, -1.916], [-1.278, -1.807, -1.916], [-3.832, 1.807, -1.916], [-3.832, -6.323, -0.639], [-3.832, -2.71, -0.639], [-6.387, -2.71, -0.639], [-1.278, -2.71, -0.639], [-3.832, 0.903, -0.639], [-2.555, -3.613, -0.639], [-2.555, 0.0, -0.639], [-5.11, 0.0, -0.639], [-2.555, -7.227, -0.639], [-5.11, -3.613, -0.639], [-2.555, -4.517, 0.639], [-2.555, -0.903, 0.639], [-5.11, -0.903, 0.639], [-5.11, 2.71, 0.639], [-5.11, -4.517, 0.639], [-1.278, -1.807, 0.639], [-3.832, -5.42, 0.639], [-3.832, 1.807, 0.639], [-6.387, -1.807, 0.639], [-3.832, -1.807, 0.639], [-1.278, -2.71, 1.916], [-3.832, -6.323, 1.916], [-3.832, 0.903, 1.916], [-6.387, -2.71, 1.916], [-3.832, -2.71, 1.916], [-2.555, -7.227, 1.916], [-2.555, -3.613, 1.916], [-5.11, -3.613, 1.916], [-5.11, 0.0, 1.916], [-2.555, 0.0, 1.916], [-5.11, 2.71, 3.194], [-2.555, -4.517, 3.194], [-5.11, -4.517, 3.194], [-5.11, -0.903, 3.194], [-2.555, -0.903, 3.194], [-6.387, -1.807, 3.194], [-1.278, -1.807, 3.194], [-3.832, -1.807, 3.194], [-3.832, 1.807, 3.194], [-3.832, -5.42, 3.194], [-2.553, -7.216, 4.45], [-5.099, -3.61, 4.458], [-2.554, -3.61, 4.47], [-6.38, -2.711, 4.472], [-5.109, 0.005, 4.472], [-2.554, 0.0, 4.47], [-3.83, -2.702, 4.469], [-3.834, 0.91, 4.473], [-3.828, -6.328, 4.461], [-1.274, -2.706, 4.481], [-2.554, -4.536, 5.736], [-5.088, -4.542, 5.736], [-3.816, -5.424, 5.732], [-3.836, -1.778, 5.761], [-2.551, -0.905, 5.754], [-5.117, -0.9, 5.761], [-6.371, -1.797, 5.767], [-3.822, 1.823, 5.768], [-1.3, -1.809, 5.789], [-5.114, 2.712, 5.789], [-2.53, -7.025, 6.817], [-5.076, -3.608, 6.929], [-2.606, -3.607, 6.975], [-3.833, 0.913, 6.972], [-3.827, -2.692, 6.985], [-5.103, 0.082, 6.973], [-2.556, 0.034, 7.018], [-1.331, -2.756, 7.058], [-6.351, -2.758, 7.032], [-3.806, -6.332, 7.026], [-2.702, -1.787, 8.679], [-3.898, -5.178, 8.741], [-6.402, -0.42, 8.75], [-5.011, -2.69, 8.789], [-3.812, 0.48, 8.845], [-5.747, -4.688, 10.487], [-1.902, 0.102, 10.54], [-5.768, 1.324, 10.595], [-7.049, -2.285, 10.559], [-3.191, -3.483, 10.645], [-4.474, -1.09, 10.813], [-6.444, -0.493, 12.461], [-5.246, -2.953, 12.502], [-3.908, -5.313, 12.463], [-5.097, 3.156, 12.464], [-3.72, 0.784, 12.462], [-2.49, -1.688, 12.51], [-5.742, 1.318, 14.361], [-4.48, -1.087, 14.388], [-3.216, -3.483, 14.386], [-7.05, -2.283, 14.39], [-5.765, -4.703, 14.391], [-1.92, 0.114, 14.366], [-6.376, -0.471, 16.263], [-5.195, -2.929, 16.261], [-3.895, -5.326, 16.279], [-5.113, 3.136, 16.268], [-3.825, 0.75, 16.277], [-2.494, -1.686, 16.28]]}}, {"contact_face": "(001)", "contact_strains_percent": [0.9, -4.8], "area_angstrom2": 55.4, "formula": "B96N96Pt24V32", "electron_barrier_eV": 3.23, "hole_barrier_eV": 2.55, "interface_energy_J_per_m2": 3.99, "k_mesh": [4, 4, 1], "largest_force_eV_per_angstrom": 0.286, "relaxation_settled": true, "thickest_mixed_layer_angstrom": 0.0, "contact_atoms": 56, "contact_atoms_over_3.6_angstrom_from_the_semiconductors": 40, "structure_from_the_learned_potential": {"lattice_angstrom": [[0.0, 7.227, 0.0], [-7.665, 0.0, 0.0], [1.272, -1.814, 34.631]], "species": ["Pt", "Pt", "Pt", "Pt", "Pt", "Pt", "Pt", "Pt", "V", "V", "V", "V", "V", "V", "V", "V", "N", "N", "N", "N", "B", "B", "B", "B", "N", "N", "B", "B", "B", "B", "N", "N", "N", "B", "B", "N", "B", "B", "N", "N", "N", "N", "N", "B", "N", "N", "B", "N", "B", "B", "B", "B", "B", "B", "B", "N", "N", "B", "B", "N", "B", "N", "N", "N", "B", "N", "N", "B", "N", "B", "B", "N", "N", "B", "N", "B", "N", "N", "N", "N", "N", "N", "B", "B", "B", "B", "B", "B", "N", "N", "N", "N", "N", "N", "B", "B", "B", "B", "B", "B", "N", "N", "N", "N", "N", "N", "B", "B", "B", "B", "B", "B", "N", "N", "N", "N", "N", "N", "B", "B", "B", "B", "B", "B", "N", "N", "N", "N", "N", "N", "B", "B", "B", "B", "B", "B", "N", "N", "N", "N", "N", "N", "B", "B", "B", "B", "B", "B", "B", "B", "N", "N", "N", "N", "N", "B", "B", "N", "B", "B", "N", "N", "N", "N", "B", "B", "B", "N", "B", "B", "N", "B", "B", "B", "B", "B", "B", "N", "N", "B", "N", "N", "N", "N", "N", "N", "B", "B", "B", "B", "N", "N", "N", "N", "B", "B", "B", "B", "N", "N", "B", "B", "B", "B", "N", "N", "N", "N", "V", "V", "V", "V", "V", "V", "V", "V", "Pt", "Pt", "Pt", "Pt", "Pt", "Pt", "Pt", "Pt", "V", "V", "V", "V", "V", "V", "V", "V", "Pt", "Pt", "Pt", "Pt", "Pt", "Pt", "Pt", "Pt", "V", "V", "V", "V", "V", "V", "V", "V"], "cartesian_positions_angstrom": [[-5.749, 5.752, -13.356], [-1.912, 2.139, -13.356], [-5.749, 2.139, -13.357], [-1.912, 5.752, -13.356], [-3.83, 3.961, -13.333], [-3.83, 0.348, -13.33], [0.002, 0.314, -13.322], [0.002, 3.927, -13.317], [0.001, 2.093, -11.424], [0.001, 5.714, -11.421], [-3.832, 2.2, -11.42], [-3.832, 5.807, -11.421], [-1.943, 3.922, -11.328], [-1.946, 0.31, -11.328], [-5.721, 3.922, -11.326], [-5.718, 0.309, -11.326], [-5.104, 2.706, -9.595], [-2.562, 6.325, -9.592], [-2.565, 2.714, -9.592], [-5.099, 6.322, -9.592], [-6.377, 1.825, -9.553], [-1.288, 5.436, -9.552], [-6.377, 5.44, -9.549], [-1.289, 1.827, -9.555], [-7.664, 2.646, -9.53], [-0.002, 6.263, -9.525], [-3.832, 1.89, -9.39], [-3.829, 5.504, -9.393], [0.008, 3.602, -8.314], [-7.665, -0.01, -8.306], [-1.276, 4.488, -8.303], [-6.382, 0.878, -8.305], [-6.376, 4.49, -8.302], [-2.56, 0.008, -8.292], [-5.099, 3.618, -8.297], [-1.284, 0.878, -8.306], [-5.106, 0.005, -8.293], [-2.557, 3.626, -8.292], [-3.831, 4.513, -8.278], [-3.835, 0.898, -8.269], [-7.663, 6.311, -7.021], [-2.558, 6.318, -7.028], [-5.107, 6.317, -7.027], [-6.387, 5.411, -7.006], [-2.555, 2.713, -7.025], [0.002, 2.697, -7.026], [-1.276, 5.416, -7.013], [-5.107, 2.71, -7.025], [-1.278, 1.801, -7.01], [-6.383, 1.8, -7.01], [-3.831, 5.417, -6.985], [-3.828, 1.812, -6.98], [-0.004, -0.002, -5.74], [-7.666, 3.606, -5.739], [-2.554, 3.614, -5.736], [-6.389, 4.508, -5.744], [-1.279, 4.512, -5.749], [-5.113, -0.004, -5.739], [-5.112, 3.613, -5.738], [-1.281, 0.901, -5.745], [-2.55, -0.006, -5.737], [-6.389, 0.898, -5.748], [-3.832, 0.9, -5.736], [-3.834, 4.516, -5.736], [-1.281, 1.808, -4.468], [-2.555, 2.711, -4.472], [-7.668, 2.702, -4.468], [-1.276, 5.418, -4.468], [-7.67, 6.322, -4.469], [-6.394, 5.421, -4.468], [-6.388, 1.805, -4.469], [-5.111, 2.708, -4.472], [-2.553, 6.319, -4.468], [-3.829, 1.809, -4.461], [-5.118, 6.321, -4.469], [-3.835, 5.424, -4.462], [-1.278, 4.517, -3.194], [-1.278, 0.903, -3.194], [-6.387, 4.517, -3.194], [-6.387, 0.903, -3.194], [-3.832, 4.517, -3.194], [-3.832, 0.903, -3.194], [0.0, 0.0, -3.194], [0.0, 3.613, -3.194], [-5.11, 0.0, -3.194], [-5.11, 3.613, -3.194], [-2.555, 0.0, -3.194], [-2.555, 3.613, -3.194], [0.0, 6.323, -1.916], [0.0, 2.71, -1.916], [-5.11, 6.323, -1.916], [-5.11, 2.71, -1.916], [-2.555, 6.323, -1.916], [-2.555, 2.71, -1.916], [-6.387, 1.807, -1.916], [-6.387, 5.42, -1.916], [-3.832, 1.807, -1.916], [-3.832, 5.42, -1.916], [-1.278, 1.807, -1.916], [-1.278, 5.42, -1.916], [-6.387, 0.903, -0.639], [-6.387, 4.517, -0.639], [-3.832, 0.903, -0.639], [-3.832, 4.517, -0.639], [-1.278, 0.903, -0.639], [-1.278, 4.517, -0.639], [-5.11, 3.613, -0.639], [-5.11, 7.227, -0.639], [-2.555, 3.613, -0.639], [-2.555, 7.227, -0.639], [0.0, 3.613, -0.639], [0.0, 7.227, -0.639], [-5.11, 2.71, 0.639], [-5.11, 6.323, 0.639], [-2.555, 2.71, 0.639], [-2.555, 6.323, 0.639], [-7.665, 2.71, 0.639], [-7.665, 6.323, 0.639], [-3.832, 5.42, 0.639], [-3.832, 1.807, 0.639], [-1.278, 5.42, 0.639], [-1.278, 1.807, 0.639], [-6.387, 5.42, 0.639], [-6.387, 1.807, 0.639], [-3.832, 4.517, 1.916], [-3.832, 0.903, 1.916], [-1.278, 4.517, 1.916], [-1.278, 0.903, 1.916], [-6.387, 4.517, 1.916], [-6.387, 0.903, 1.916], [-2.555, 0.0, 1.916], [-2.555, 3.613, 1.916], [0.0, 0.0, 1.916], [0.0, 3.613, 1.916], [-5.11, 0.0, 1.916], [-5.11, 3.613, 1.916], [-2.555, 6.323, 3.194], [-2.555, 2.71, 3.194], [0.0, 6.323, 3.194], [0.0, 2.71, 3.194], [-5.11, 6.323, 3.194], [-5.11, 2.71, 3.194], [-1.278, 1.807, 3.194], [-1.278, 5.42, 3.194], [-6.387, 1.807, 3.194], [-6.387, 5.42, 3.194], [-3.832, 1.807, 3.194], [-3.832, 5.42, 3.194], [-2.548, 3.617, 4.462], [-2.55, -0.004, 4.466], [-6.378, 4.51, 4.468], [-3.827, 4.516, 4.468], [-3.825, 0.904, 4.471], [-1.271, 4.516, 4.468], [-6.385, 0.897, 4.469], [-5.103, 0.003, 4.467], [-7.658, 3.615, 4.468], [-1.273, 0.896, 4.47], [-7.658, -0.005, 4.472], [-5.1, 3.612, 4.47], [-2.55, 2.709, 5.731], [-2.555, 6.317, 5.738], [-5.112, 6.325, 5.747], [0.002, 2.712, 5.75], [-1.271, 5.418, 5.74], [-3.838, 5.42, 5.736], [-1.27, 1.806, 5.737], [-7.657, 6.316, 5.752], [-3.829, 1.808, 5.743], [-6.388, 1.802, 5.74], [-5.112, 2.706, 5.751], [-6.38, 5.41, 5.742], [-2.55, 3.611, 6.982], [-2.554, 0.001, 6.984], [-7.664, 3.604, 7.022], [-5.106, -0.009, 7.019], [-5.109, 3.601, 7.021], [-1.271, 0.896, 7.022], [-1.276, 4.513, 7.026], [-7.656, -0.012, 7.019], [-3.832, 0.899, 7.024], [-3.832, 4.51, 7.019], [-6.386, 4.5, 7.023], [-6.384, 0.895, 7.026], [-2.558, 2.697, 8.271], [-2.554, 6.312, 8.273], [-1.28, 1.807, 8.298], [-1.282, 5.42, 8.299], [-3.829, 1.802, 8.299], [-3.827, 5.417, 8.298], [-0.003, 2.68, 8.312], [-5.106, 2.673, 8.308], [-5.106, 6.289, 8.306], [-7.672, 6.289, 8.307], [-6.388, 1.789, 8.322], [-6.388, 5.402, 8.314], [-2.557, 3.687, 9.391], [-2.556, 0.076, 9.394], [-6.382, 0.823, 9.531], [-6.391, 4.445, 9.527], [-0.014, 3.625, 9.556], [-5.093, 0.003, 9.556], [-5.101, 3.626, 9.551], [-0.012, 0.009, 9.553], [-1.283, 0.894, 9.594], [-1.287, 4.509, 9.594], [-3.829, 0.894, 9.596], [-3.827, 4.507, 9.596], [-0.664, 2.107, 11.33], [-4.46, 2.102, 11.328], [-4.44, 5.721, 11.331], [-0.683, 5.727, 11.332], [-2.561, 3.98, 11.419], [-2.561, 0.407, 11.416], [-6.39, 3.922, 11.425], [-6.389, 0.261, 11.426], [-6.391, 2.114, 13.31], [-2.558, 5.762, 13.321], [-6.391, 5.728, 13.34], [-2.558, 2.148, 13.34], [-0.64, 3.94, 13.357], [-4.477, 3.938, 13.359], [-0.64, 0.326, 13.362], [-4.476, 0.326, 13.364], [-4.479, 2.128, 15.339], [-2.558, 0.32, 15.338], [-0.638, 2.128, 15.339], [-6.391, 0.32, 15.344], [-4.48, 5.739, 15.339], [-2.558, 3.939, 15.337], [-0.636, 5.74, 15.339], [-6.391, 3.924, 15.343], [-4.472, 3.935, 17.318], [-2.556, 2.128, 17.317], [-0.64, 3.935, 17.318], [-6.389, 2.127, 17.318], [-4.472, 0.321, 17.317], [-2.556, 5.742, 17.318], [-0.64, 0.321, 17.317], [-6.389, 5.74, 17.317], [-4.48, 2.127, 19.296], [-2.559, 0.322, 19.295], [-0.637, 2.127, 19.296], [-6.391, 0.316, 19.29], [-4.48, 5.74, 19.296], [-2.559, 3.936, 19.295], [-0.637, 5.74, 19.296], [-6.391, 3.929, 19.29]]}, "structure_relaxed_in_r2scan": {"lattice_angstrom": [[0.0, 7.227, 0.0], [-7.665, 0.0, 0.0], [1.276, -1.808, 34.572]], "species": ["Pt", "Pt", "Pt", "Pt", "Pt", "Pt", "Pt", "Pt", "V", "V", "V", "V", "V", "V", "V", "V", "N", "N", "N", "N", "B", "B", "B", "B", "N", "N", "B", "B", "B", "B", "N", "N", "N", "B", "B", "N", "B", "B", "N", "N", "N", "N", "N", "B", "N", "N", "B", "N", "B", "B", "B", "B", "B", "B", "B", "N", "N", "B", "B", "N", "B", "N", "N", "N", "B", "N", "N", "B", "N", "B", "B", "N", "N", "B", "N", "B", "N", "N", "N", "N", "N", "N", "B", "B", "B", "B", "B", "B", "N", "N", "N", "N", "N", "N", "B", "B", "B", "B", "B", "B", "N", "N", "N", "N", "N", "N", "B", "B", "B", "B", "B", "B", "N", "N", "N", "N", "N", "N", "B", "B", "B", "B", "B", "B", "N", "N", "N", "N", "N", "N", "B", "B", "B", "B", "B", "B", "N", "N", "N", "N", "N", "N", "B", "B", "B", "B", "B", "B", "B", "B", "N", "N", "N", "N", "N", "B", "B", "N", "B", "B", "N", "N", "N", "N", "B", "B", "B", "N", "B", "B", "N", "B", "B", "B", "B", "B", "B", "N", "N", "B", "N", "N", "N", "N", "N", "N", "B", "B", "B", "B", "N", "N", "N", "N", "B", "B", "B", "B", "N", "N", "B", "B", "B", "B", "N", "N", "N", "N", "V", "V", "V", "V", "V", "V", "V", "V", "Pt", "Pt", "Pt", "Pt", "Pt", "Pt", "Pt", "Pt", "V", "V", "V", "V", "V", "V", "V", "V", "Pt", "Pt", "Pt", "Pt", "Pt", "Pt", "Pt", "Pt", "V", "V", "V", "V", "V", "V", "V", "V"], "cartesian_positions_angstrom": [[-5.744, 5.717, -13.342], [-1.921, 2.104, -13.343], [-5.744, 2.104, -13.343], [-1.921, 5.717, -13.343], [-3.833, 3.928, -13.341], [-3.833, 0.315, -13.338], [-0.0, 0.277, -13.304], [-0.0, 3.89, -13.3], [-0.0, 2.049, -11.413], [-0.0, 5.668, -11.413], [-3.832, 2.172, -11.405], [-3.833, 5.779, -11.405], [-1.952, 3.915, -11.318], [-1.955, 0.302, -11.317], [-5.712, 3.915, -11.317], [-5.71, 0.302, -11.318], [-5.107, 2.726, -9.59], [-2.558, 6.341, -9.589], [-2.558, 2.727, -9.59], [-5.108, 6.342, -9.589], [-6.368, 1.831, -9.566], [-1.297, 5.444, -9.566], [-6.368, 5.444, -9.565], [-1.297, 1.83, -9.565], [-7.665, 2.675, -9.557], [-0.0, 6.287, -9.556], [-3.832, 1.859, -9.416], [-3.833, 5.474, -9.414], [0.001, 3.622, -8.332], [-7.662, 0.004, -8.33], [-1.284, 4.507, -8.308], [-6.381, 0.895, -8.308], [-6.379, 4.508, -8.306], [-2.556, 0.018, -8.309], [-5.108, 3.628, -8.308], [-1.28, 0.892, -8.308], [-5.108, 0.016, -8.306], [-2.557, 3.63, -8.311], [-3.833, 4.52, -8.271], [-3.832, 0.908, -8.272], [-7.668, 6.324, -7.032], [-2.555, 6.329, -7.025], [-5.11, 6.328, -7.022], [-6.392, 5.424, -7.024], [-2.556, 2.718, -7.025], [0.002, 2.71, -7.037], [-1.275, 5.421, -7.025], [-5.109, 2.717, -7.021], [-1.274, 1.81, -7.028], [-6.388, 1.808, -7.024], [-3.832, 5.433, -6.996], [-3.832, 1.818, -6.995], [-0.0, 0.002, -5.754], [-7.666, 3.613, -5.758], [-2.552, 3.616, -5.743], [-6.39, 4.517, -5.748], [-1.277, 4.518, -5.746], [-5.114, 0.005, -5.743], [-5.113, 3.618, -5.741], [-1.275, 0.908, -5.749], [-2.551, 0.006, -5.746], [-6.389, 0.907, -5.743], [-3.833, 0.907, -5.738], [-3.832, 4.52, -5.739], [-1.275, 1.809, -4.469], [-2.556, 2.709, -4.47], [-7.665, 2.714, -4.476], [-1.275, 5.423, -4.469], [-7.661, 6.324, -4.474], [-6.387, 5.419, -4.47], [-6.391, 1.81, -4.467], [-5.113, 2.711, -4.469], [-2.555, 6.324, -4.472], [-3.835, 1.808, -4.464], [-5.111, 6.324, -4.47], [-3.833, 5.421, -4.464], [-1.278, 4.517, -3.194], [-1.278, 0.903, -3.194], [-6.387, 4.517, -3.194], [-6.387, 0.903, -3.194], [-3.832, 4.517, -3.194], [-3.832, 0.903, -3.194], [0.0, 0.0, -3.194], [0.0, 3.613, -3.194], [-5.11, 0.0, -3.194], [-5.11, 3.613, -3.194], [-2.555, 0.0, -3.194], [-2.555, 3.613, -3.194], [0.0, 6.323, -1.916], [0.0, 2.71, -1.916], [-5.11, 6.323, -1.916], [-5.11, 2.71, -1.916], [-2.555, 6.323, -1.916], [-2.555, 2.71, -1.916], [-6.387, 1.807, -1.916], [-6.387, 5.42, -1.916], [-3.832, 1.807, -1.916], [-3.832, 5.42, -1.916], [-1.278, 1.807, -1.916], [-1.278, 5.42, -1.916], [-6.387, 0.903, -0.639], [-6.387, 4.517, -0.639], [-3.832, 0.903, -0.639], [-3.832, 4.517, -0.639], [-1.278, 0.903, -0.639], [-1.278, 4.517, -0.639], [-5.11, 3.613, -0.639], [-5.11, 7.227, -0.639], [-2.555, 3.613, -0.639], [-2.555, 7.227, -0.639], [0.0, 3.613, -0.639], [0.0, 7.227, -0.639], [-5.11, 2.71, 0.639], [-5.11, 6.323, 0.639], [-2.555, 2.71, 0.639], [-2.555, 6.323, 0.639], [-7.665, 2.71, 0.639], [-7.665, 6.323, 0.639], [-3.832, 5.42, 0.639], [-3.832, 1.807, 0.639], [-1.278, 5.42, 0.639], [-1.278, 1.807, 0.639], [-6.387, 5.42, 0.639], [-6.387, 1.807, 0.639], [-3.832, 4.517, 1.916], [-3.832, 0.903, 1.916], [-1.278, 4.517, 1.916], [-1.278, 0.903, 1.916], [-6.387, 4.517, 1.916], [-6.387, 0.903, 1.916], [-2.555, 0.0, 1.916], [-2.555, 3.613, 1.916], [0.0, 0.0, 1.916], [0.0, 3.613, 1.916], [-5.11, 0.0, 1.916], [-5.11, 3.613, 1.916], [-2.555, 6.323, 3.194], [-2.555, 2.71, 3.194], [0.0, 6.323, 3.194], [0.0, 2.71, 3.194], [-5.11, 6.323, 3.194], [-5.11, 2.71, 3.194], [-1.278, 1.807, 3.194], [-1.278, 5.42, 3.194], [-6.387, 1.807, 3.194], [-6.387, 5.42, 3.194], [-3.832, 1.807, 3.194], [-3.832, 5.42, 3.194], [-2.553, 3.611, 4.467], [-2.554, -0.003, 4.47], [-6.387, 4.509, 4.466], [-3.83, 4.515, 4.469], [-3.832, 0.901, 4.467], [-1.276, 4.515, 4.468], [-6.387, 0.901, 4.469], [-5.111, -0.002, 4.472], [-7.666, 3.611, 4.471], [-1.277, 0.902, 4.468], [-7.664, -0.001, 4.471], [-5.108, 3.612, 4.471], [-2.555, 2.704, 5.738], [-2.553, 6.313, 5.739], [-5.116, 6.319, 5.747], [0.006, 2.706, 5.745], [-1.267, 5.418, 5.744], [-3.84, 5.419, 5.746], [-1.271, 1.805, 5.745], [-7.658, 6.32, 5.745], [-3.84, 1.806, 5.744], [-6.387, 1.798, 5.753], [-5.116, 2.707, 5.746], [-6.388, 5.409, 5.748], [-2.553, 3.62, 6.992], [-2.555, 0.009, 6.99], [-7.656, 3.605, 7.027], [-5.118, -0.007, 7.027], [-5.116, 3.604, 7.028], [-1.271, 0.897, 7.021], [-1.272, 4.513, 7.021], [-7.655, -0.007, 7.025], [-3.838, 0.899, 7.021], [-3.835, 4.51, 7.022], [-6.385, 4.511, 7.029], [-6.387, 0.9, 7.034], [-2.555, 2.709, 8.268], [-2.556, 6.323, 8.265], [-1.282, 1.814, 8.304], [-1.281, 5.43, 8.306], [-3.828, 1.814, 8.306], [-3.83, 5.429, 8.305], [-0.008, 2.69, 8.309], [-5.102, 2.69, 8.311], [-5.105, 6.304, 8.308], [-7.672, 6.306, 8.307], [-6.388, 1.807, 8.331], [-6.389, 5.418, 8.328], [-2.555, 3.66, 9.412], [-2.555, 0.045, 9.414], [-6.388, 0.864, 9.559], [-6.387, 4.474, 9.553], [-0.02, 3.632, 9.563], [-5.092, 0.018, 9.563], [-5.091, 3.632, 9.565], [-0.02, 0.018, 9.564], [-1.282, 0.915, 9.587], [-1.282, 4.529, 9.588], [-3.83, 0.914, 9.588], [-3.829, 4.527, 9.587], [-0.674, 2.103, 11.316], [-4.44, 2.102, 11.316], [-4.43, 5.72, 11.316], [-0.685, 5.721, 11.317], [-2.557, 3.96, 11.405], [-2.557, 0.372, 11.402], [-6.389, 3.868, 11.412], [-6.389, 0.229, 11.412], [-6.389, 2.081, 13.292], [-2.557, 5.732, 13.332], [-6.389, 5.695, 13.309], [-2.557, 2.119, 13.345], [-0.645, 3.908, 13.339], [-4.469, 3.908, 13.34], [-0.645, 0.295, 13.343], [-4.468, 0.294, 13.343], [-4.478, 2.106, 15.309], [-2.557, 0.294, 15.314], [-0.636, 2.106, 15.309], [-6.389, 0.294, 15.309], [-4.479, 5.719, 15.309], [-2.557, 3.911, 15.313], [-0.635, 5.719, 15.309], [-6.389, 3.902, 15.309], [-4.475, 3.909, 17.285], [-2.557, 2.104, 17.285], [-0.639, 3.909, 17.285], [-6.39, 2.104, 17.286], [-4.474, 0.296, 17.286], [-2.557, 5.717, 17.286], [-0.64, 0.296, 17.285], [-6.39, 5.718, 17.285], [-4.478, 2.107, 19.261], [-2.557, 0.296, 19.257], [-0.636, 2.107, 19.261], [-6.389, 0.292, 19.262], [-4.478, 5.72, 19.261], [-2.557, 3.91, 19.257], [-0.636, 5.72, 19.261], [-6.39, 3.905, 19.261]]}}], "notes_on_the_results": {"notes": ["the search could add or remove atoms at the chemical potentials given, as if from a reservoir, and the interface energy includes what that gained; had the two crystals been their only source, with pure elements left over, the same cells would give 4.15 J/m², or less if those elements reacted in turn"]}, "run_times": ["structure search with the learned potential PET-MAD, 6 runs (123 to 248 atoms): 664 to 1,604 s each on 16 vCPUs (AMD EPYC, Intel Xeon).", "r²SCAN relaxation in our DFT code, 4 runs (171 to 248 atoms): 257 to 1,025 s each on 16 vCPUs (AMD EPYC).", "r²SCAN single point in our DFT code (248 atoms): 3,471 s on 16 vCPUs (AMD EPYC).", "r²SCAN single point in our DFT code, 3 runs (171 to 248 atoms): 108 to 242 s each on 16 vCPUs (AMD EPYC, Intel Xeon)."]}